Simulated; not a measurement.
{"formula": "Ba8Sb5Cl", "space_group": "I-4", "property": "Bader charges", "method": {"name": "r²SCAN+rVV10, with Bader's analysis of the density", "program": "our DFT code", "known_error": "In our tests on over 100 crystals, our DFT code's and VASP's mean charges of an element differed by 0.01 e in the median, and by about 0.3 e at most, in perchlorates, where our DFT code's match a calculation with all the electrons."}, "notes": ["A Bader charge is not an oxidation state: in a salt it's usually smaller, and in an alloy it also counts how the atoms share the space.", "Our own script averages the atoms' charges, and gives any maximum of the density on a bond between two like atoms of a non-metal or metalloid to those atoms.", "The values leave out spin–orbit coupling.", "The remaining notes are on the crystal's structure and ground state.", "Without spin–orbit coupling, a narrow gap in r²SCAN+rVV10 of a compound of Sb, Te, Hg or Tl can be too wide as well as too narrow.", "With spin–orbit coupling a gap in r²SCAN+rVV10 is usually too narrow, so it needn't be nearer the real one than the gap without."], "structure": {"cell": {"a": 10.369, "c": 10.441}, "sites": [["Ba", "8g", 0.0727, 0.1771, 0.301], ["Ba", "8g", 0.074, 0.3175, 0.9357], ["Sb", "2a", 0, 0, 0], ["Sb", "8g", 0.1279, 0.2482, 0.6206], ["Cl", "2c", 0, 0.5, 0.25]], "relaxed_in": "r²SCAN+rVV10", "starting_structure": "a calculated one from the Alexandria database"}, "values": {"mean_charges_e": {"Ba": 1.27, "Sb": -1.86, "Cl": -0.91}, "mean_basin_volumes_Å3": {"Ba": 31.0, "Sb": 55.0, "Cl": 38.5}}, "ground_state": {"method": "r²SCAN+rVV10", "program": "our DFT code", "energy_above_hull_meV_per_atom": 17, "magnetic_order": "none"}, "run_times": {"this_property": ["Our DFT code, r²SCAN+rVV10 single point with Bader charges (14 atoms, 4×4×4 k-mesh): 99 s on 4 vCPUs (Intel Xeon)."]}}